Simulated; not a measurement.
{"formula": "Y2Fe17C3", "space_group": "R-3m", "property": "relaxed structure and formation energy", "method": {"name": "r²SCAN", "program": "dft", "known_error": "On magnetic metals in our tests, it missed measured formation enthalpies by 0.08 eV per atom and volumes by 2% on average. Its competing phases and elements may have used any of our builds. Put on one zero, their energies agreed within 0.13 meV per atom in nine of ten, but about one magnetic run in fifty ended in another state."}, "notes": ["A learned potential took the relaxation's first steps, and DFT finished it. No distortion of lower symmetry was looked for, except any that an order of spins or orbitals brings, so the crystal may be unstable against one.", "The hull is built from a list of measured and predicted phases of these elements, in the same method. Most of those were relaxed by a learned potential and then loosely by DFT, which in a few left the potential's cell as it was.", "In our tests the cohesive energies of 22 transition metals missed by 0.4 eV per atom on average, and a compound carries its elements' errors in proportion.", "The states at the Fermi level are averaged over about 0.1 eV.", "A label such as Fe1 counts that element's sites, in the structure's order.", "The formation energy is relative to hcp Y (ferromagnetic in r²SCAN, unlike the real metal; the moments lower that metal by about 40 meV per Y atom), ferromagnetic bcc Fe and graphite.", "Our list of phases has no other structure of this formula, so none was compared.", "r²SCAN puts the magnetic metals Cr, Fe and Co too low in energy beside many of their compounds, so one that has been made can seem unstable, most of all where that element is among its competing phases. In our tests, the formation energies of CoSb, Co₂P, Zr₂Co, HfCo₂, FeGe, FeSi and Cr₃Si lay about 0.1 to 0.2 eV per atom above measured ones, but those of Pt's alloys with Cr or Fe (CrPt₃, FePt, FePt₃ and Fe₃Pt) lay about as far below.", "r²SCAN can give a metal moments that are too large, or that the real one lacks, and can choose the wrong order."], "values": {"formation_energy_eV_per_atom": -0.057, "energy_above_hull_meV_per_atom": 49, "cohesive_energy_eV_per_atom": 5.07, "band_gap_eV": 0.0, "states_at_fermi_level_per_eV_per_atom": 0.52, "unenhanced_sommerfeld_coefficient_mJ_per_K2_per_mol_of_atoms": 1.22, "density_g_per_cm3": 7.03, "volume_Å3_per_atom": 12.48, "magnetic_order": "ferromagnetic", "kind_of_order_is_decided_in_this_method": true, "net_moment_μB_per_formula_unit": 41.98, "dimensions_of_bonding": 3, "is_polar": false, "nearest_neighbours_Å": {"Fe–C": 1.89, "Fe–Fe": 2.41, "Y–C": 2.52}, "neighbours": {"Y": "3 C at 2.52 Å and 13 Fe (1 at 3.08, 9 at 3.15 and 3 at 3.19 Å)", "Fe1": "13 Fe (1 at 2.41, 6 at 2.67 and 6 at 2.75 Å) and 1 Y at 3.08 Å", "Fe2": "10 Fe (4 at 2.46, 4 at 2.49 and 2 at 2.67 Å)", "Fe3": "1 C at 1.89 Å, 10 Fe at 2.46 to 2.75 Å and 2 Y at 3.15 Å", "Fe4": "1 C at 1.93 Å, 9 Fe at 2.49 to 2.70 Å and 2 Y at 3.15 and 3.19 Å", "C": "4 Fe (2 at 1.89 and 2 at 1.93 Å) and 2 Y at 2.52 Å [CFe₄Y₂ octahedron]"}, "shortest_distances_of_other_pairs_Å": {"Y–Y": 3.96}, "lowest_mixture_of_other_formulas": [{"formula": "Fe", "share_of_atoms": 0.773}, {"formula": "Y3C4", "space_group": "P4/mnc", "share_of_atoms": 0.127, "formation_energy_eV_per_atom": -0.475, "structure_is_from": "the Materials Project"}, {"formula": "Y4C7", "space_group": "P2_1/c", "share_of_atoms": 0.1, "formation_energy_eV_per_atom": -0.451, "structure_is_from": "the Materials Project"}], "energy_above_that_mixture_meV_per_atom": 49}, "structure": {"cell": {"a": 8.713, "c": 12.534}, "sites": [["Y", "6c", 0, 0, 0.3419], ["Fe", "6c", 0, 0, 0.0961], ["Fe", "9d", 0.5, 0, 0.5], ["Fe", "18f", 0.2835, 0, 0], ["Fe", "18h", 0.1626, 0.8374, 0.1795], ["C", "9e", 0.5, 0, 0]], "relaxed_in": "r²SCAN", "before_relaxation": {"source": "a calculated one from the Materials Project", "space_group": "R-3m", "cell": {"a": 8.644, "c": 12.471}, "sites": [["Y", "6c", 0, 0, 0.3421], ["Fe", "6c", 0, 0, 0.0952], ["Fe", "9d", 0.5, 0, 0.5], ["Fe", "18f", 0.2841, 0, 0], ["Fe", "18h", 0.163, 0.837, 0.1801], ["C", "9e", 0.5, 0, 0]]}}, "notes_on_the_results": {"notes": ["Through its 3 C, Y shares corners with 3 Y (Y–C–Y 180°). That count leaves out Fe.", "The relaxed crystal is itself among the listed phases, one from the Materials Project, and the Materials Project or the COD lists a sample in its space group."]}, "run_times": {"relaxation_and_ground_state": ["The learned potential PET-OMat, first guess at the structure, which DFT may not use (22 atoms): 6 s on 4 vCPUs (Intel Xeon).", "r²SCAN single point, 2 runs (22 atoms): 12 s (175 k-points, light settings) and 16 s (50 k-points, spin-polarised) on 4 vCPUs (AMD EPYC).", "r²SCAN single point, 22 runs (spin-polarised): from 8 s (22 atoms, 175 k-points, light settings) to 59 s (22 atoms, 400 k-points) on 16 vCPUs (AMD EPYC), summing to 7.8 min.", "r²SCAN relaxation, 3 runs (22 atoms, 175 k-points, spin-polarised): from 21 s (6 steps) to 57 s (7 steps) on 16 vCPUs (AMD EPYC), summing to 99 s.", "r²SCAN single point (22 atoms, 175 k-points, spin-polarised, light settings): 26 s on 16 vCPUs (AMD EPYC).", "r²SCAN single point with band energies (22 atoms, 400 k-points, bands at 98 k-points, spin-polarised): 47 s on 16 vCPUs (AMD EPYC).", "Together these used 2.9 vCPU-hours."]}}